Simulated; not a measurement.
{"formula": "K8PuO6", "space_group": "R-3", "property": "band gap", "method": {"name": "HSE06, without phonons or spin–orbit coupling", "program": "dft", "known_error": "In our tests HSE06 left no gap in two magnets that are measured to have one of about 1 eV or more."}, "notes": ["The calculation keeps the crystal's symmetry, so it could miss a gap that needs orbitals or charges to order, or atoms to pair.", "The remaining notes are on the crystal's structure and ground state.", "A partly filled 5f shell has several states in r²SCAN, and a calculation can end in one that is up to 0.1 eV per atom above the lowest, with another gap and another ranking of the magnetic orders.", "r²SCAN+rVV10 can give a metal moments that are too large, or that the real one lacks, and can choose the wrong order."], "caution": "The crystal's structure or ground state is in some doubt; see the notes after the results.", "values": {"band_gap_eV": 0.0}, "structure": {"cell": {"a": 6.501, "c": 30.05}, "sites": [["K", "6c", 0, 0, 0.3334], ["K", "18f", -0.0003, 0.3526, 0.9082], ["Pu", "3a", 0, 0, 0], ["O", "18f", 0.0002, 0.7383, 0.9587]], "relaxed_in": "r²SCAN+rVV10", "starting_structure": "a guess, made by putting other elements into another crystal's structure, and relaxing or resizing it with learned potentials"}, "ground_state": {"method": "r²SCAN+rVV10", "program": "dft", "energy_above_hull_meV_per_atom": 18, "band_gap_eV": 0.0, "band_gap_with_spin_orbit_eV": 0.0, "magnetic_order": "ferromagnetic", "kind_of_order_is_decided_in_this_method": false}, "notes_on_the_results": {"notes": ["The valence and conduction bands overlap, by at least 0.14 eV.", "It isn't counted as a half-metal in HSE06: the majority spin has a gap of 0.16 eV, but the Fermi level lies at or beyond its upper edge.", "The remaining notes are on the crystal's structure and ground state.", "The ground state's moments on plutonium are the spins alone, without the orbital moments that spin–orbit coupling brings. The real moments on plutonium, and their order, may be quite different, or they may vanish.", "The magnetic order is undecided, since the lowest states are too close to rank with confidence.", "A distortion to a lower symmetry strains the crystal by up to 0.3% and shifts atoms by up to 0.01 Å, which is averaged out in the structure that is given.", "r²SCAN puts the filled 5f levels of plutonium too high and the empty ones too low, which can close a gap, and then makes its magnetic order unreliable. Such salts are usually insulators, so the real crystal may well have a gap.", "Spin–orbit coupling takes the ground state's density of states at the Fermi level from 0.10 to 0.00 per eV per atom.", "The moments vanish in a run with spin–orbit coupling, so the magnetic order that is given may exist only without it."]}, "run_times": {"this_property": ["HSE06 single point with band energies (15 atoms, 60 k-points, bands at 9 k-points, spin-polarised): 46 min on 32 vCPUs (Intel Xeon).", "PBEsol+U single point, 4 runs (15 atoms, 12 k-points, spin-polarised): 20 to 73 s each on 4 vCPUs (Intel Xeon), summing to 2.9 min.", "PBEsol+U single point (15 atoms, 12 k-points, spin-polarised): 2.1 min on 16 vCPUs (AMD EPYC).", "PBEsol+U search for the lowest filling of the orbitals (15 atoms, 12 k-points, spin-polarised, light settings): 77 s on 4 vCPUs (Intel Xeon).", "HSE06 single point (15 atoms, 60 k-points, spin-polarised): 31 min on 32 vCPUs (Intel Xeon).", "Together these used 42 vCPU-hours."]}}